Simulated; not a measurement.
{"formula": "Cs2NpO2(SO4)2", "space_group": "P2_1/c", "property": "band gap", "method": {"name": "HSE06, without phonons or spin–orbit coupling", "program": "dft", "known_error": "We have no test on such magnets, and in our tests on four magnetic dioxides of actinides HSE06 missed the measured gap by 0.3 eV on average."}, "notes": ["Spin–orbit coupling, which is left out, splits a partly filled f shell, and may change this gap markedly.", "Coordinates of k are in the reciprocal axes of the conventional cell.", "The remaining notes are on the crystal's structure and ground state.", "A partly filled 5f shell has several states in r²SCAN, and a calculation can end in one that is up to 0.1 eV per atom above the lowest, with another gap and another ranking of the magnetic orders.", "The ground state's moments on neptunium are the spins alone, without the orbital moments that spin–orbit coupling brings. The real moments on neptunium, and their order, may be quite different, or they may vanish.", "r²SCAN puts the filled 5f levels of neptunium too high and the empty ones too low, so the real gap may be much wider than r²SCAN's, as it was by 1.5 to 2 eV in our tests of three dioxides.", "r²SCAN can choose the wrong magnetic order, or give one to a crystal that really has none."], "caution": "The crystal's structure or ground state is in some doubt; see the notes after the results.", "values": {"band_gap_eV": 3.45, "gap_type": "direct", "valence_top_at": "zone-boundary point k = (0.5, 0.5, 0)", "conduction_bottom_at": "zone-boundary point k = (0.5, 0.5, 0)", "least_direct_gap_eV": 3.45, "band_gap_with_spin_orbit_eV": null, "sizes_of_the_largest_moments_within_atomic_spheres_μB": {"Np": 0.8}}, "structure": {"cell": {"a": 10.812, "b": 9.035, "c": 13.049, "beta": 121.09}, "sites": [["Cs", "4e", 0.2117, 0.0993, 0.4305], ["Cs", "4e", 0.2707, 0.5761, 0.301], ["Np", "4e", 0.281, 0.0087, 0.1404], ["S", "4e", 0.0236, 0.7449, 0.4386], ["S", "4e", 0.485, 0.6867, 0.1401], ["O", "4e", 0.0201, 0.2021, 0.6807], ["O", "4e", 0.0938, 0.6436, 0.0316], ["O", "4e", 0.1058, 0.1876, 0.0581], ["O", "4e", 0.123, 0.6134, 0.4665], ["O", "4e", 0.2021, 0.5679, 0.7174], ["O", "4e", 0.3591, 0.0844, 0.0614], ["O", "4e", 0.3586, 0.2241, 0.2822], ["O", "4e", 0.4004, 0.7131, 0.6726], ["O", "4e", 0.4347, 0.6967, 0.0138], ["O", "4e", 0.4725, 0.5338, 0.1772]], "relaxed_in": "r²SCAN", "starting_structure": "a calculated one from the Materials Project"}, "ground_state": {"method": "r²SCAN", "program": "dft", "energy_above_hull_meV_per_atom": 0, "band_gap_eV": 1.29, "band_gap_with_spin_orbit_eV": 0.91, "magnetic_order": "ferromagnetic", "kind_of_order_is_decided_in_this_method": false}, "notes_on_the_results": {"notes": ["Both edges belong to the majority spin.", "The conduction bands are as low at the zone-boundary point k = (0.5, 0, 0), to within 0.01 eV.", "HSE06 with spin–orbit coupling isn't set up here for magnets. The change that the coupling makes in r²SCAN would leave a gap of 3.07 eV, but what it does to this partly filled shell there needn't hold in HSE06.", "The remaining notes are on the crystal's structure and ground state.", "The magnetic order is undecided, since the lowest states are too close to rank with confidence.", "The ground state's band edges weren't searched for again with spin–orbit coupling, so its gap with that may be too wide."]}, "run_times": {"this_property": ["HSE06 single point with band energies, 2 runs (60 atoms, 6 k-points, bands at 7 k-points, spin-polarised): 32 to 43 min each on 32 vCPUs (AMD EPYC).", "PBEsol+U single point, 2 runs (60 atoms, 4 k-points, spin-polarised): 94 s to 4.8 min each on 4 vCPUs (AMD EPYC).", "PBEsol+U search for the lowest filling of the orbitals (60 atoms, 4 k-points, spin-polarised, light settings): 4.6 min on 16 vCPUs (AMD EPYC).", "Together these used 41 vCPU-hours."]}}